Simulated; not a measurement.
{"formula": "Rb2Ni(H2P2O7)2·2H2O", "space_group": "P-1", "property": "relaxed structure and formation energy", "method": {"name": "r²SCAN+U (U = 2.4 eV on Ni)", "program": "dft", "known_error": "On oxides and halides with a U in our tests, it missed measured formation enthalpies by 0.03 eV per atom and volumes by 1% on average. Its competing phases and elements may have used any of our builds. Put on one zero, their energies agreed within 0.13 meV per atom in nine of ten, but about one magnetic run in fifty ended in another state."}, "notes": ["The hull is built from a list of measured and predicted phases of these elements, in the same method. Most of those were relaxed by a learned potential and then loosely by DFT, which in a few left the potential's cell as it was.", "The energies of the metals with a U, and of O₂, F₂ and Cl₂, each have a shift that is fitted to measured formation enthalpies.", "The formation energy leaves out zero-point energy, which matters with so much hydrogen.", "A label such as H1 counts that element's sites, in the structure's order.", "The formation energy is relative to bcc Rb, Ni's fitted energy, H₂ molecules, black P (measured enthalpies usually start from red P or else from white P, which lies higher) and O₂'s fitted energy.", "Our list of phases has no other structure of this formula, so none was compared.", "In our tests on oxides of divalent Mn or Ni, the gap in r²SCAN with a U was mostly too narrow, by up to 1.8 eV.", "r²SCAN+U can choose the wrong magnetic order, or give one to a crystal that really has none."], "caution": "Some of these results are doubtful; see the notes after them.", "values": {"formation_energy_eV_per_atom": -1.925, "energy_above_hull_meV_per_atom": 0, "band_gap_eV": 5.1, "gap_is_direct": false, "least_direct_gap_eV": 5.12, "density_g_per_cm3": 2.81, "volume_Å3_per_atom": 11.79, "magnetic_order": "ferromagnetic", "kind_of_order_is_decided_in_this_method": false, "net_moment_μB_per_formula_unit": 2.0, "dimensions_of_bonding": 3, "is_polar": false, "nearest_neighbours_Å": {"H–O": 0.98, "P–O": 1.5, "Ni–O": 2.05, "Rb–O": 2.89}, "neighbours": {"Rb": "11 O at 2.89 to 3.61 Å [1 more O at 3.81 Å]", "Ni": "6 O (2 at 2.05 and 4 at 2.08 Å) [NiO₆ octahedron]", "H1 and H2": "1 O at 0.98 Å, facing 1 O at 1.77 to 1.80 Å (O–H···O 174°)", "H3": "1 O at 1.03 Å, facing 1 O at 1.51 Å (O–H···O 173°)", "H4": "1 O at 1.02 Å, facing 1 O at 1.49 Å (O–H···O 175°)", "P1 and P2": "4 O at 1.50 to 1.62 Å", "O1": "2 H at 0.98 Å (108° apart), 1 Ni at 2.08 Å and 1 Rb at 3.12 Å", "O2": "2 P at 1.61 and 1.62 Å (128° apart) and 1 Rb at 3.34 Å", "O3": "1 P at 1.50 Å, 1 Ni at 2.05 Å (P–O–Ni 134°) and 2 Rb at 2.92 and 3.12 Å", "O4": "1 H at 1.49 Å (bonded to another atom), 1 P at 1.50 Å and 1 Rb at 3.33 Å", "O5 and O8": "1 H at 1.02 to 1.03 Å, 1 P at 1.56 to 1.57 Å and 1 Rb at 2.89 to 2.97 Å", "O6": "1 P at 1.51 Å and 1 Rb at 3.08 Å", "O7": "1 P at 1.50 Å, 1 Ni at 2.08 Å (P–O–Ni 128°) and 2 Rb at 3.14 and 3.61 Å"}, "shortest_distances_of_other_pairs_Å": {"Rb–P": 3.64, "Rb–Ni": 3.81}, "lowest_mixture_of_other_formulas": [{"formula": "RbH5P2O8", "space_group": "C2/c", "share_of_atoms": 0.387, "formation_energy_eV_per_atom": -1.87, "structure_is_from": "the Materials Project"}, {"formula": "RbH2PO4", "space_group": "Fdd2", "share_of_atoms": 0.258, "formation_energy_eV_per_atom": -2.034, "structure_is_from": "the Materials Project"}, {"formula": "NiHPO4·H2O", "space_group": "R-3", "share_of_atoms": 0.242, "formation_energy_eV_per_atom": -1.672, "structure_is_by_analogy": true}, {"formula": "RbNiP3O9", "space_group": "R3", "share_of_atoms": 0.113, "formation_energy_eV_per_atom": -2.348, "structure_is_from": "OQMD"}], "energy_above_that_mixture_meV_per_atom": -7}, "structure": {"cell": {"a": 6.935, "b": 7.334, "c": 7.705, "alpha": 81.6, "beta": 70.6, "gamma": 85.56}, "sites": [["Rb", "2i", 0.4041, 0.7805, 0.2071], ["Ni", "1a", 0, 0, 0], ["H", "2i", 0.1159, 0.3198, 0.7957], ["H", "2i", 0.1184, 0.1838, 0.6535], ["H", "2i", 0.2363, 0.466, 0.0452], ["H", "2i", 0.4202, 0.233, 0.4196], ["P", "2i", 0.1517, 0.2326, 0.2604], ["P", "2i", 0.2635, 0.6974, 0.7443], ["O", "2i", 0.0513, 0.2115, 0.7808], ["O", "2i", 0.0899, 0.7332, 0.6444], ["O", "2i", 0.1878, 0.1151, 0.1075], ["O", "2i", 0.2301, 0.155, 0.4166], ["O", "2i", 0.2447, 0.4267, 0.1758], ["O", "2i", 0.2379, 0.504, 0.8464], ["O", "2i", 0.2548, 0.8481, 0.8595], ["O", "2i", 0.4566, 0.7088, 0.5675]], "relaxed_in": "r²SCAN+U (U = 2.4 eV on Ni)", "before_relaxation": {"source": "a calculated one from the Materials Project", "space_group": "P-1", "cell": {"a": 7.046, "b": 7.413, "c": 7.765, "alpha": 82.51, "beta": 71.69, "gamma": 86.93}, "sites": [["Rb", "2i", 0.4027, 0.7843, 0.2113], ["Ni", "1a", 0, 0, 0], ["H", "2i", 0.1169, 0.3193, 0.7998], ["H", "2i", 0.1182, 0.1831, 0.6554], ["H", "2i", 0.2343, 0.469, 0.0424], ["H", "2i", 0.4203, 0.2343, 0.4137], ["P", "2i", 0.1497, 0.2389, 0.2609], ["P", "2i", 0.2615, 0.7007, 0.748], ["O", "2i", 0.053, 0.2095, 0.783], ["O", "2i", 0.0885, 0.7301, 0.6478], ["O", "2i", 0.1864, 0.1155, 0.112], ["O", "2i", 0.2264, 0.1689, 0.4194], ["O", "2i", 0.2404, 0.4325, 0.1754], ["O", "2i", 0.2395, 0.5075, 0.8474], ["O", "2i", 0.2519, 0.852, 0.8646], ["O", "2i", 0.449, 0.7168, 0.5728]]}}, "notes_on_the_results": {"notes": ["DFT reaches this structure both by itself and after a learned potential has taken the relaxation's first steps. No distortion of lower symmetry was looked for, except any that an order of spins or orbitals brings, so the crystal may be unstable against one.", "Another state ties with parallel spins, which are shown by convention.", "The lowest orders that were compared lie within 1 meV per magnetic atom of each other, so in this method the crystal would order only below about 10 K, if at all, unless other pairs of spins couple more strongly.", "Through its 6 O, Ni shares corners with 4 P. Through its 4 O, each P shares corners with 1 Ni and 1 P (P–O–P 128°). That count leaves out Rb.", "The relaxed crystal is itself among the listed phases, one from the Materials Project, and the Materials Project or the COD lists a sample in its space group.", "The magnetic order is undecided, since the lowest states are too close to rank with confidence.", "The gap depends on the order: in r²SCAN+U and on the same k-points, another state, with opposed spins and no net moment, has a gap that is 0.05 eV wider.", "Occupations of the d shells' natural orbitals, out of 1 for each spin, with U = 2.4 eV on Ni: Ni, majority 1.00 × 4, 0.99 and minority 1.00 × 3, 0.11 × 2.", "The band gap is indirect, from the zone-boundary point k = (0.5, 0, 0) to the zone-boundary point k = (0.5, 0.5, 0). Both edges of the gap belong to the minority spin. The least direct gap within one spin lies at the zone-boundary point k = (0.5, 0, 0). Here k is in the reciprocal axes of the conventional cell."]}, "run_times": {"relaxation_and_ground_state": ["The learned potential PET-OMat, first guess at the structure, which DFT may not use (31 atoms): 15 s on 4 vCPUs (AMD EPYC).", "r²SCAN+U single point, 19 runs: from 6 s (31 atoms, 3×3×3 k-mesh, light settings) to 49 s (62 atoms, 60 k-points, spin-polarised) on 16 vCPUs (AMD EPYC), summing to 5.2 min.", "r²SCAN+U relaxation, 3 runs (31 atoms, spin-polarised): from 15 s (36 k-points, 2 steps) to 47 s (36 k-points, 11 steps) on 16 vCPUs, summing to 96 s.", "r²SCAN+U single point with band energies, 3 runs (31 atoms, 120 k-points, spin-polarised): from 36 s (bands at 15 k-points) to 67 s (bands at 125 k-points) on 16 vCPUs (AMD EPYC), summing to 2.4 min.", "Together these used 2.5 vCPU-hours."]}}